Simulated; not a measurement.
{"formula": "La4MgIr", "space_group": "F-43m", "property": "a calculation that gave no result", "of": {"calculation": "a slab", "settings": {"faces": 3, "most_electrons": 2835, "hybrid_electrons": 1200, "states": true, "thickness": 12, "hybrid": false}, "face": "(1 1 1)", "cut": "2 of 2"}, "method": {"name": "a slab, for the crystal as relaxed in r²SCAN", "program": "dft"}, "structure": {"cell": {"a": 14.417}, "sites": [["La", "16e", 0.0949, 0.0949, 0.0949], ["La", "24f", 0.3098, 0, 0], ["La", "24g", 0.5615, 0.25, 0.25], ["Mg", "16e", 0.3278, 0.3278, 0.3278], ["Ir", "16e", 0.891, 0.891, 0.891]], "relaxed_in": "r²SCAN", "starting_structure": "a calculated one from the Materials Project"}, "ground_state": {"method": "r²SCAN", "program": "dft", "energy_above_hull_meV_per_atom": 0, "magnetic_order": "none"}, "notes_on_the_results": {"notes": ["The slab of (1 1 1) gave no values. A run needed more time or memory than it was given."]}, "run_times": {"this_calculation": ["The learned potential PET-OMat, first guess at the structure, which DFT may not use (24 atoms): 10 s on 4 vCPUs (AMD EPYC).", "The learned potential PET-OMat, screening and relaxations of candidate slabs, 3 runs (at most 112 atoms): from 38 s (1 face) to 2.1 min (8 faces) on 16 vCPUs, summing to 4.1 min.", "r²SCAN relaxation in a fixed cell, 4 runs (cell with vacuum): from 2.7 min (48 atoms, 16 k-points, 6 steps) to 9.5 min (72 atoms, 12 k-points, 8 steps) on 16 vCPUs (Intel Xeon), summing to 22 min.", "r²SCAN single point, 8 runs: from 1.7 min (48 atoms, 36 k-points, cell with vacuum) to 9.1 min (96 atoms, 18 k-points, cell with vacuum) on 16 vCPUs, summing to 43 min.", "r²SCAN relaxation in a fixed cell, unfinished (96 atoms, 12 k-points, cell with vacuum): 6.3 h on 16 vCPUs (Intel Xeon).", "Together these used 118 vCPU-hours."]}}